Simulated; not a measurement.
{"property": "migration barrier, by several methods", "host": "BN", "host_structure": "zinc-blende", "defect": "interstitial Pt", "charge": 0, "unpaired_electrons": 0, "definition": "The highest point of the lowest path that was found on which the guest can travel without end in at least one direction, counted from the defect's lowest form (a form is a relaxed local minimum), at a fixed charge and spin. As for diffusion in equilibrium, the path needn't pass through that form, though a guest that starts there has to get out of it first. The guest may take a host atom's site while that atom stays beside it (within 3.3 Å for the lowest form, unless the path has a lower one, and about 4.7 Å on the way, or 0.3 Å more in the larger cell). It leaves out the energy to form the defect, and any trapping at others. That path is r²SCAN's, for travel in all three dimensions. A rough first look in r²SCAN tried the charges +2, +1 and 0. This one was taken as the lowest of those over part of the gap. It needn't be the stable one at a given Fermi level.", "in_every_method": "The structures are r²SCAN's, in fixed supercells on the host's r²SCAN lattice, and the other methods' values are at those. A method shares the doubts of those that it builds on. There is no zero-point, thermal or spin–orbit term, and the two functionals have no added dispersion term. The values are for supercells with no spin polarisation, and a state with opposite moments on two parts of the defect can be lower.", "check_against_measurements": "Only the two functionals were set against measurements of anything like this defect. The search can miss a lower form or path, which no later method would mend, and a measured barrier can include trapping or be along a harder direction.", "methods": [{"method": "r²SCAN", "program": "dft", "how": "Plane-wave PAW DFT, on the host's r²SCAN lattice, with the supercell fixed and all atoms free. Forms were relaxed from many starts and joined by climbing-image elastic bands, in r²SCAN at 420 eV, in 128 sites with one mean-value k-point. The search then went on from its low forms and hops in 432 sites with the Γ point. In all it took 217 relaxations and 207 bands in r²SCAN. r²SCAN's barrier is from single points on the deciding structures, at 520 eV with one mean-value k-point. Those runs were made earlier, and aren't among the times below.", "known_error": "It missed 10 loosely measured barriers of interstitials, most in nitrides, by 0.43 eV on average (at worst 1.15 too low).", "barrier_eV": 4.33}, {"method": "HSE06", "program": "dft", "how": "r²SCAN's value, plus the change from r²SCAN to HSE06 in self-consistent single points, in 128 sites at 520 eV with one mean-value k-point.", "known_error": "With its own structures it did about as well as r²SCAN on those.", "barrier_eV": 4.15}, {"method": "RPA+ on r²SCAN's orbitals", "program": "dft", "how": "r²SCAN's value, plus the change from r²SCAN to exact exchange with random-phase correlation and a local short-range correction, evaluated once on r²SCAN's orbitals. That is for the whole cell of 128 sites at 500 eV, without the cores' correlation, at the one k-point (½, ½, 0).", "known_error": "It wasn't checked on this sort of defect, and was no nearer than r²SCAN to other guests' measured barriers. Another k-point moved its change by up to 0.24 eV in a test with a small gap, and by 0.03 or less in four others.", "doubts": ["Some of these results are doubtful; see the notes after them."], "barrier_eV": 4.11, "each_run_with_its_scf": ["13.2 minutes on 32 vCPUs, with 22 GiB", "14.5 minutes on 32 vCPUs, with 22 GiB"], "notes_on_the_results": {"doubts": ["r²SCAN's own value at that k-point differs by 0.36 eV from that with the cell's usual sampling, so the defect's levels disperse or its state differs."]}}, {"method": "RPA+ on HSE06's orbitals", "program": "dft", "how": "HSE06's value, plus the change from HSE06 to exact exchange with random-phase correlation and a local short-range correction, evaluated once on HSE06's orbitals. That is for the whole cell of 128 sites at 500 eV, without the cores' correlation, at the one k-point (½, ½, 0).", "known_error": "It wasn't checked on this sort of defect, and was no nearer than r²SCAN to other guests' measured barriers. Other k-points moved its change by up to 0.05 eV in five hops in Si and Ge.", "doubts": ["Some of these results are doubtful; see the notes after them."], "barrier_eV": 4.12, "each_run_with_its_scf": ["18.6 minutes on 32 vCPUs, with 28 GiB", "18.7 minutes on 32 vCPUs, with 28 GiB"], "notes_on_the_results": {"doubts": ["HSE06's own value at that k-point differs by 0.35 eV from that with the cell's usual sampling, so the defect's levels disperse or its state differs."]}}, {"method": "CCSD(T) embedded in RPA+", "program": "dft", "how": "The value in RPA+ on HSE06's orbitals, plus the change when coupled cluster with singles, doubles and perturbative triples replaces it for 66 electrons on and around 1 Pt, 6 B and 6 N, in the same cell and at the same k-point. It keeps about 8 to 11 virtual natural orbitals for each occupied one, with an MP2 correction for more. The rest of the crystal stays in RPA+.", "known_error": "It wasn't checked on this sort of defect, and was no nearer than r²SCAN to other guests' measured barriers. A larger region or more virtual orbitals moved it by up to 0.03 eV in five simple closed-shell hops.", "doubts": ["Some of these results are doubtful; see the notes after them."], "barrier_eV": 3.83, "each_run_with_its_scf_and_rpa": ["46.6 minutes on 32 vCPUs, with 38 GiB", "52.1 minutes on 32 vCPUs, with 38 GiB"], "notes_on_the_results": {"doubts": ["It changes RPA+ by unusually much, and no larger region or basis confirmed that."]}}], "warnings_in_those_runs": {"correlation_precision": "With these settings, the correlated method runs partly below double precision."}, "structures": {"about": "r²SCAN's places in the smaller cell, in Å, of the atoms near the change, at the minimum and then at the saddle, where like atoms are paired by nearness. The saddle needn't lie beside the minimum, so the arrows needn't show a single hop, and an atom's periodic image may be nearer to the guest than the place that is shown. A star marks CCSD(T)'s region.", "unit_cell_ang": [[3.61, 0.0, 0.0], [0.0, 3.61, 0.0], [0.0, 0.0, 3.61]], "supercell_ang": [[0.0, 7.219, 7.219], [7.219, 0.0, 7.219], [7.219, 7.219, 0.0]], "atoms": ["Pt* 0.00 0.00 0.00 → -1.01 -0.89 0.86", "B* -1.18 -0.92 1.19 → -1.46 -1.05 2.56", "N* 1.46 0.65 -1.45 → 0.09 0.33 -0.07", "N* 1.78 -0.59 -1.76 → 1.68 0.07 -1.68", "B* 0.67 1.17 -2.54 → 0.74 0.98 -2.55", "B* 2.54 1.17 -0.66 → 2.55 0.98 -0.73", "B* 0.90 1.15 1.22 → 0.78 1.01 1.04", "B* -1.22 1.16 -0.89 → -1.02 1.00 -0.78", "N* -1.96 -1.74 3.77 → -1.90 -1.72 3.80", "B* 0.98 -1.35 -0.96 → 0.78 -0.79 -0.77", "N* -2.00 0.06 2.01 → -2.19 0.26 2.26", "N* -0.16 -1.77 2.01 → 0.06 -1.93 2.24", "N* -2.00 -1.77 0.17 → -2.23 -1.98 -0.08", "B -2.88 -0.83 2.89 → -3.14 -0.70 2.88", "B -1.06 -2.64 2.88 → -0.96 -2.81 2.90", "N -0.16 0.07 3.78 → -0.15 0.08 3.81", "B -1.07 0.97 2.89 → -1.10 1.07 2.96", "N -0.25 2.05 -1.69 → -0.16 1.92 -1.68", "N 1.69 2.05 0.26 → 1.69 1.92 0.18", "B -1.07 -0.83 4.68 → -1.03 -0.81 4.76", "B 0.74 -0.83 2.88 → 0.83 -0.86 2.94", "N 1.64 1.93 -3.46 → 1.64 1.88 -3.44", "N 3.47 1.93 -1.63 → 3.45 1.88 -1.63", "B 2.68 -1.03 -2.67 → 2.52 -0.83 -2.52", "B -1.09 -2.69 -0.73 → -1.10 -2.67 -0.78", "B -2.87 -2.65 1.07 → -2.90 -2.67 1.04", "B 0.72 2.87 -0.71 → 0.75 2.78 -0.74", "B -2.88 -0.83 -0.73 → -2.91 -0.87 -0.78", "B 0.74 -2.69 1.10 → 0.77 -2.66 1.07", "N -3.77 -1.74 1.97 → -3.82 -1.72 1.98", "N -0.21 -1.88 -1.68 → -0.17 -1.73 -1.67", "N 1.69 -1.88 0.22 → 1.66 -1.73 0.16", "B -2.88 0.97 1.08 → -2.89 0.99 1.06", "N -0.16 1.91 2.00 → -0.18 1.87 1.98", "N -0.13 0.08 -3.40 → -0.16 0.07 -3.45", "N -2.00 1.91 0.17 → -1.96 1.88 0.17", "N 3.41 0.08 0.14 → 3.45 0.07 0.17", "N 1.68 0.08 2.01 → 1.65 0.06 1.98", "N -2.00 0.08 -1.68 → -1.97 0.07 -1.67", "N -1.96 -3.55 1.97 → -1.95 -3.56 1.98", "B 2.55 2.81 -2.54 → 2.55 2.78 -2.54", "N -3.77 0.05 3.78 → -3.86 0.09 3.84", "N -0.17 -3.57 0.17 → -0.16 -3.55 0.17", "B -1.05 -0.83 -2.55 → -1.07 -0.83 -2.55", "B 2.56 -0.83 1.06 → 2.55 -0.84 1.07", "B -1.07 2.80 1.08 → -1.07 2.77 1.07", "N -3.77 0.07 0.17 → -3.78 0.06 0.17", "B -2.83 -2.68 4.67 → -2.89 -2.66 4.70", "N 1.64 3.71 -1.64 → 1.65 3.68 -1.63", "B 2.53 0.97 -4.32 → 2.51 1.00 -4.34", "B 4.33 0.97 -2.52 → 4.34 1.00 -2.51", "N -0.16 -3.52 3.76 → -0.14 -3.60 3.83", "N 1.67 -1.85 -3.54 → 1.63 -1.74 -3.44", "N 3.55 -1.85 -1.67 → 3.45 -1.74 -1.64", "N -1.98 1.87 3.78 → -1.97 1.92 3.83", "N -1.98 0.07 5.58 → -1.97 0.08 5.59"]}, "run_times": ["r²SCAN single point, in the DFT code, 2 runs (129 atoms): 8 to 9 s each on 16 vCPUs (AMD EPYC).", "HSE06 single point, in the DFT code, 2 runs (129 atoms): 33 to 37 s each on 16 vCPUs (AMD EPYC).", "RPA+ single point on r²SCAN's orbitals, in the DFT code, 2 runs (129 atoms): 796 to 873 s each on 32 vCPUs (AMD EPYC).", "RPA+ single point on HSE06's orbitals, in the DFT code, 2 runs (129 atoms): 1,119 to 1,122 s each on 32 vCPUs (AMD EPYC).", "CCSD(T) within RPA+ single point on HSE06's orbitals, in the DFT code, 2 runs (129 atoms): 2,796 to 3,126 s each on 32 vCPUs (AMD EPYC)."]}